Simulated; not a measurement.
{"formula": "ZrPdCuAl", "space_group": "F-43m", "property": "relaxed structure and formation energy", "method": {"name": "r²SCAN", "program": "dft", "known_error": "On alloys and other crystals with few anions or none in our tests, it missed measured formation enthalpies by 0.05 eV per atom and volumes by 1.5% on average. Its competing phases and elements may have used any of our builds. Put on one zero, their energies agreed within 0.13 meV per atom in nine of ten, but about one magnetic run in fifty ended in another state."}, "notes": ["A learned potential took the relaxation's first steps, and DFT finished it. No distortion of lower symmetry was looked for, except any that an order of spins or orbitals brings, so the crystal may be unstable against one.", "The hull is built from a list of measured and predicted phases of these elements, in the same method. Most of those were relaxed by a learned potential and then loosely by DFT, which in a few left the potential's cell as it was.", "In our tests the cohesive energies of 22 transition metals missed by 0.4 eV per atom on average, and a compound carries its elements' errors in proportion.", "The states at the Fermi level are averaged over about 0.1 eV.", "The formation energy is relative to ω-Zr (lower in r²SCAN than its usual form), fcc Pd (ferromagnetic in r²SCAN, unlike the real metal; the moments lower that metal by about 10 meV per Pd atom), fcc Cu and fcc Al.", "Our list of phases has no other structure of this formula, so none was compared."], "structure": {"cell": {"a": 6.324}, "sites": [["Zr", "4a", 0, 0, 0], ["Pd", "4c", 0.25, 0.25, 0.25], ["Cu", "4d", 0.75, 0.75, 0.75], ["Al", "4b", 0.5, 0.5, 0.5]], "relaxed_in": "r²SCAN", "before_relaxation": {"source": "a calculated one from the Alexandria database", "space_group": "F-43m", "cell": {"a": 6.376}, "sites": [["Zr", "4a", 0, 0, 0], ["Pd", "4c", 0.25, 0.25, 0.25], ["Cu", "4d", 0.75, 0.75, 0.75], ["Al", "4b", 0.5, 0.5, 0.5]]}}, "values": {"formation_energy_eV_per_atom": -0.621, "energy_above_hull_meV_per_atom": 14, "cohesive_energy_eV_per_atom": 4.94, "band_gap_eV": 0.0, "states_at_fermi_level_per_eV_per_atom": 0.36, "unenhanced_sommerfeld_coefficient_mJ_per_K2_per_mol_of_atoms": 0.86, "density_g_per_cm3": 7.57, "volume_Å3_per_atom": 15.81, "magnetic_order": "none", "dimensions_of_bonding": 3, "is_polar": false, "nearest_neighbours_Å": {"Pd–Al": 2.74, "Zr–Cu": 2.74, "Zr–Pd": 2.74}, "neighbours": {"Zr": "4 Pd at 2.74 Å, 4 Cu at 2.74 Å and 6 Al at 3.16 Å", "Pd": "4 Al at 2.74 Å, 4 Zr at 2.74 Å and 6 Cu at 3.16 Å", "Cu": "4 Zr at 2.74 Å, 4 Al at 2.74 Å and 6 Pd at 3.16 Å", "Al": "4 Pd at 2.74 Å, 4 Cu at 2.74 Å and 6 Zr at 3.16 Å"}, "lowest_mixture_of_other_formulas": [{"formula": "Zr3PdCu2Al3", "space_group": "P-62m", "share_of_atoms": 0.375, "formation_energy_eV_per_atom": -0.611, "structure_is_from": "OQMD"}, {"formula": "Zr6Pd16Al7", "space_group": "Fm-3m", "share_of_atoms": 0.345, "formation_energy_eV_per_atom": -0.877, "structure_is_by_analogy": true}, {"formula": "Zr6Cu16Al7", "space_group": "Fm-3m", "share_of_atoms": 0.173, "formation_energy_eV_per_atom": -0.39, "structure_is_from": "the Materials Project"}, {"formula": "ZrPdCu4", "space_group": "F-43m", "share_of_atoms": 0.107, "formation_energy_eV_per_atom": -0.342, "structure_is_from": "OQMD"}], "energy_above_that_mixture_meV_per_atom": 14}, "notes_on_the_results": {"notes": ["No lower state came from starting with parallel spins."]}, "run_times": {"relaxation_and_ground_state": ["The learned potential PET-MAD, first guess at the structure, which DFT may not use (4 atoms): 16 s on 4 vCPUs (AMD EPYC).", "r²SCAN single point, 4 runs (4 atoms): from 4 s (8×8×8 k-mesh, light settings) to 6 s (8×8×8 k-mesh, spin-polarised, light settings) on 4 vCPUs (AMD EPYC), summing to 21 s.", "r²SCAN relaxation, 2 runs (4 atoms, 4 steps): 10 s (9×9×9 k-mesh) and 16 s (15×15×15 k-mesh) on 4 vCPUs (AMD EPYC).", "r²SCAN single point with band energies (4 atoms, 9×9×9 k-mesh, bands at 132 k-points): 12 s on 4 vCPUs (AMD EPYC).", "Together these used 5.0 vCPU-minutes."]}}